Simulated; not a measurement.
{"material": "Ir on diamond(001)", "family": "contacts to diamond", "design": {"semiconductor": "diamond", "face": "(001)", "contact": "Ir", "termination": null}, "name": "Ir on diamond(001)", "semiconductor": "diamond", "semiconductor_face": "(001)", "contact": "Ir", "contact_structure": "fcc", "contact_space_group": "Fm-3m", "spin": "none, so any magnetic order is left out", "terminating_element": null, "segregated_element": null, "method": "Periodic cells of alternating semiconductor and contact, each with two interfaces and its own orientation of the contact, which takes the strain. The learned potential PET-MAD chose each cell's endings and arrangement. Our DFT code then relaxed all but the semiconductor's middle in r²SCAN (PAW, 480 eV). A barrier joins r²SCAN's Fermi level to the bulk's HSE06 band edges through the electrostatic potential in that middle, with spin–orbit coupling in the valence edge. It and the interface energy are means of the cell's two interfaces. The interface energy is against the bulk semiconductor and the strained contact, whose strain energy is the learned potential's, at the chemical potentials given, which are in the middle of any range that is left free, and against the pure element for any added atoms. That with no reservoir has each cell at the potentials that favour it least, of those that the two crystals allow. A relaxation has settled once its forces are under 0.12 eV/Å and the next step promises under 0.03 eV, or once they are under 0.35 eV/Å and two steps have gained under 0.03 eV.", "check_against_measurements": {"summary": "This method failed its comparison with measurements on such contacts. Against published hole barriers of 38 contacts on bare or terminated diamond, it was 0.62 eV off (root mean square), and 0.31 eV too high on average. The difference between two contacts or terminations was 0.66 eV off, which ties with the 0.67 eV of predicting none. Compounds and interface energies are unchecked. That comparison came before terminated faces were made to keep their order, and a rerun of most of those cases was no better. The calculated gap is 5.30 eV, against a measured 5.47 (as quoted by Baumann and Nemanich, Journal of Applied Physics 83, 2072, 1998). So these values are this method's, and aren't known to be a real contact's.", "properties": {}}, "notes": ["every interface is clean and at 0 K; the search lets the outer 3 to 4 Å of each crystal mix, which for a reactive metal can take up most or all of the contact, as that may be only 11 Å thick", "the search is short and can miss the lowest arrangement, and the barriers have no image lowering or band bending", "the k-mesh is shifted to leave out the zone's centre, so states at a band's very edge aren't sampled; a negative barrier means that the Fermi level lies in the band, and its size is rough", "VASP supplied the band edges' small steps from the k-mesh to the true extrema, and the spin–orbit shift"], "electron_barrier_eV": 4.39, "hole_barrier_eV": 0.91, "hse06_band_gap_eV": 5.3, "interface_energy_J_per_m2": 4.38, "interface_energy_with_no_reservoir_J_per_m2": 4.38, "values_are": "means over the cells", "cells_without_a_result": 0, "barrier_standard_error_eV": 0.08, "barrier_standard_error_is": "from the 0.14 eV by which such a contact's cells usually scatter", "chemical_potentials_against_the_elements_eV": {"C": 0.0, "Ir": 0.0}, "cells": [{"contact_face": "(311)", "contact_strains_percent": [7.0, -3.3], "area_angstrom2": 38.0, "formula": "C103Ir33", "electron_barrier_eV": 4.36, "hole_barrier_eV": 0.94, "interface_energy_J_per_m2": 3.54, "rough_electron_barriers_at_the_semiconductors_upper_and_lower_faces_from_the_field_in_its_middle_eV": [4.3, 4.42], "k_mesh": [6, 4, 1], "largest_force_eV_per_angstrom": 0.332, "relaxation_settled": true, "thickest_mixed_layer_angstrom": 0.0, "contact_atoms": 33, "contact_atoms_over_3.6_angstrom_from_the_semiconductors": 21, "structure_from_the_learned_potential": {"lattice_angstrom": [[-5.035, 0.0, 0.0], [-2.518, -7.553, 0.0], [-1.696, -0.011, 28.373]], "species": ["Ir", "Ir", "Ir", "Ir", "Ir", "Ir", "Ir", "Ir", "Ir", "C", "C", "C", "C", "C", "C", "C", "C", "C", "C", "C", "C", "C", "C", "C", "C", "C", "C", "C", "C", "C", "C", "C", "C", "C", "C", "C", "C", "C", "C", "C", "C", "C", "C", "C", "C", "C", "C", "C", "C", "C", "C", "C", "C", "C", "C", "C", "C", "C", "C", "C", "C", "C", "C", "C", "C", "C", "C", "C", "C", "C", "C", "C", "C", "C", "C", "C", "C", "C", "C", "C", "C", "C", "C", "C", "C", "C", "C", "C", "C", "C", "C", "C", "C", "C", "C", "C", "C", "C", "C", "C", "C", "C", "C", "C", "C", "C", "C", "C", "C", "C", "C", "C", "Ir", "Ir", "Ir", "Ir", "Ir", "Ir", "Ir", "Ir", "Ir", "Ir", "Ir", "Ir", "Ir", "Ir", "Ir", "Ir", "Ir", "Ir", "Ir", "Ir", "Ir", "Ir", "Ir", "Ir"], "cartesian_positions_angstrom": [[-4.159, -6.05, -10.359], [-5.061, -3.58, -10.261], [-0.974, -1.089, -10.263], [-2.819, -2.73, -9.027], [-3.064, -0.066, -8.919], [-2.002, -5.256, -8.944], [-4.566, -5.087, -7.847], [-3.001, -7.475, -7.852], [-5.356, -2.523, -7.806], [-2.384, -0.07, -7.024], [-2.316, -2.532, -7.064], [-2.646, -4.995, -7.024], [-5.014, -6.372, -6.227], [-5.086, -1.248, -6.239], [-5.016, -3.79, -6.242], [-2.512, -1.298, -6.216], [-2.54, -6.217, -6.21], [-2.494, -3.758, -6.215], [-6.293, -6.299, -5.372], [-3.792, -1.26, -5.375], [-3.776, -3.744, -5.346], [-6.275, -3.806, -5.341], [-3.778, -6.289, -5.315], [-1.264, -1.265, -5.31], [-6.294, -7.555, -4.463], [-3.794, -2.509, -4.452], [-6.288, -5.047, -4.456], [-3.783, -5.027, -4.447], [-1.248, -2.529, -4.438], [-3.771, -7.55, -4.43], [-5.036, -5.036, -3.561], [-5.036, -2.518, -3.561], [-2.518, -5.036, -3.561], [-2.518, -2.518, -3.561], [-2.518, 0.0, -3.561], [0.0, 0.0, -3.561], [-5.036, -3.777, -2.67], [-5.036, -1.259, -2.67], [-2.518, -3.777, -2.67], [-2.518, -1.259, -2.67], [-5.036, -6.294, -2.67], [-2.518, -6.294, -2.67], [-3.777, -6.294, -1.78], [-3.777, -3.777, -1.78], [-6.294, -6.294, -1.78], [-6.294, -3.777, -1.78], [-1.259, -1.259, -1.78], [-3.777, -1.259, -1.78], [-3.777, -5.036, -0.89], [-3.777, -2.518, -0.89], [-6.294, -5.036, -0.89], [-1.259, -2.518, -0.89], [-1.259, 0.0, -0.89], [-3.777, 0.0, -0.89], [-2.518, -7.553, 0.0], [-2.518, -5.036, 0.0], [-5.036, -7.553, 0.0], [-5.036, -5.036, 0.0], [-5.036, -2.518, 0.0], [-2.518, -2.518, 0.0], [-2.518, -6.294, 0.89], [-2.518, -3.777, 0.89], [-5.036, -6.294, 0.89], [-5.036, -3.777, 0.89], [-5.036, -1.259, 0.89], [-2.518, -1.259, 0.89], [-3.777, -1.259, 1.78], [-6.294, -6.294, 1.78], [-1.259, -1.259, 1.78], [-3.777, -6.294, 1.78], [-3.777, -3.777, 1.78], [-1.259, -3.777, 1.78], [-6.294, -7.553, 2.67], [-6.294, -5.036, 2.67], [-3.777, -7.553, 2.67], [-3.777, -5.036, 2.67], [-3.777, -2.518, 2.67], [-1.259, -2.518, 2.67], [-2.518, -2.518, 3.561], [-5.036, -7.553, 3.561], [-5.036, -2.518, 3.561], [-2.518, -7.553, 3.561], [-2.518, -5.036, 3.561], [-5.036, -5.036, 3.561], [-2.51, -3.78, 4.445], [-5.034, -1.253, 4.45], [-5.03, -3.777, 4.454], [-2.517, -1.257, 4.451], [-2.519, -6.299, 4.449], [-5.039, -6.293, 4.462], [-3.762, -3.777, 5.32], [-1.253, -1.255, 5.335], [-6.315, -6.301, 5.341], [-3.782, -1.253, 5.342], [-1.261, -3.778, 5.345], [-3.764, -6.297, 5.352], [-3.753, -2.522, 6.199], [-3.758, -5.02, 6.223], [-1.242, -2.489, 6.228], [-6.297, -5.063, 6.234], [-6.303, -7.531, 6.255], [-1.244, -0.033, 6.252], [-5.038, -5.074, 7.098], [-4.998, -2.579, 7.087], [-2.503, -2.473, 7.111], [-2.511, -4.987, 7.145], [-5.039, -7.544, 7.144], [-5.033, -0.029, 7.158], [-5.066, -3.818, 7.888], [-2.485, -3.712, 7.937], [-4.86, -6.292, 7.968], [-2.681, -1.223, 7.989], [-4.619, -1.354, 8.736], [-2.877, -6.369, 8.768], [-3.8, -3.957, 9.398], [-1.249, -3.456, 9.549], [-5.383, -6.017, 9.929], [-1.944, -0.916, 9.944], [-4.518, -0.157, 11.195], [-2.466, -5.161, 11.284], [-3.388, -2.556, 11.381], [-4.342, -7.002, 12.3], [-5.069, -4.477, 12.329], [-0.973, -2.003, 12.35], [-3.454, -1.232, 13.565], [-6.751, -6.293, 13.551], [-2.679, -3.803, 13.567], [-5.127, -3.092, 14.695], [-0.896, -0.559, 14.628], [-4.352, -5.619, 14.667], [-1.874, -4.953, 15.827], [-2.527, -2.396, 15.799], [-6.056, -7.472, 15.852], [-3.528, -6.756, 16.988], [-4.249, -4.181, 17.026], [-5.216, -1.676, 17.032]]}, "structure_relaxed_in_r2scan": {"lattice_angstrom": [[-5.035, 0.0, 0.0], [-2.518, -7.553, 0.0], [-1.753, -0.06, 28.342]], "species": ["Ir", "Ir", "Ir", "Ir", "Ir", "Ir", "Ir", "Ir", "Ir", "C", "C", "C", "C", "C", "C", "C", "C", "C", "C", "C", "C", "C", "C", "C", "C", "C", "C", "C", "C", "C", "C", "C", "C", "C", "C", "C", "C", "C", "C", "C", "C", "C", "C", "C", "C", "C", "C", "C", "C", "C", "C", "C", "C", "C", "C", "C", "C", "C", "C", "C", "C", "C", "C", "C", "C", "C", "C", "C", "C", "C", "C", "C", "C", "C", "C", "C", "C", "C", "C", "C", "C", "C", "C", "C", "C", "C", "C", "C", "C", "C", "C", "C", "C", "C", "C", "C", "C", "C", "C", "C", "C", "C", "C", "C", "C", "C", "C", "C", "C", "C", "C", "C", "Ir", "Ir", "Ir", "Ir", "Ir", "Ir", "Ir", "Ir", "Ir", "Ir", "Ir", "Ir", "Ir", "Ir", "Ir", "Ir", "Ir", "Ir", "Ir", "Ir", "Ir", "Ir", "Ir", "Ir"], "cartesian_positions_angstrom": [[-4.179, -5.98, -10.355], [-5.071, -3.504, -10.267], [-0.988, -1.0, -10.28], [-2.815, -2.681, -9.023], [-3.051, -0.037, -8.854], [-2.039, -5.226, -8.923], [-4.581, -5.076, -7.866], [-2.984, -7.495, -7.885], [-5.376, -2.543, -7.818], [-2.389, -0.041, -7.002], [-2.303, -2.519, -7.06], [-2.659, -5.005, -7.006], [-5.003, -6.356, -6.215], [-5.093, -1.239, -6.261], [-5.016, -3.79, -6.243], [-2.508, -1.29, -6.216], [-2.546, -6.229, -6.209], [-2.492, -3.75, -6.22], [-6.295, -6.297, -5.379], [-3.805, -1.26, -5.389], [-3.777, -3.749, -5.351], [-6.265, -3.813, -5.344], [-3.777, -6.293, -5.308], [-1.254, -1.26, -5.311], [-6.3, -7.557, -4.474], [-3.789, -2.513, -4.456], [-6.289, -5.049, -4.452], [-3.778, -5.026, -4.442], [-1.246, -2.53, -4.445], [-3.777, -7.553, -4.43], [-5.036, -5.036, -3.561], [-5.036, -2.518, -3.561], [-2.518, -5.036, -3.561], [-2.518, -2.518, -3.561], [-2.518, 0.0, -3.561], [0.0, 0.0, -3.561], [-5.036, -3.777, -2.67], [-5.036, -1.259, -2.67], [-2.518, -3.777, -2.67], [-2.518, -1.259, -2.67], [-5.036, -6.294, -2.67], [-2.518, -6.294, -2.67], [-3.777, -6.294, -1.78], [-3.777, -3.777, -1.78], [-6.294, -6.294, -1.78], [-6.294, -3.777, -1.78], [-1.259, -1.259, -1.78], [-3.777, -1.259, -1.78], [-3.777, -5.036, -0.89], [-3.777, -2.518, -0.89], [-6.294, -5.036, -0.89], [-1.259, -2.518, -0.89], [-1.259, 0.0, -0.89], [-3.777, 0.0, -0.89], [-2.518, -7.553, 0.0], [-2.518, -5.036, 0.0], [-5.036, -7.553, 0.0], [-5.036, -5.036, 0.0], [-5.036, -2.518, 0.0], [-2.518, -2.518, 0.0], [-2.518, -6.294, 0.89], [-2.518, -3.777, 0.89], [-5.036, -6.294, 0.89], [-5.036, -3.777, 0.89], [-5.036, -1.259, 0.89], [-2.518, -1.259, 0.89], [-3.777, -1.259, 1.78], [-6.294, -6.294, 1.78], [-1.259, -1.259, 1.78], [-3.777, -6.294, 1.78], [-3.777, -3.777, 1.78], [-1.259, -3.777, 1.78], [-6.294, -7.553, 2.67], [-6.294, -5.036, 2.67], [-3.777, -7.553, 2.67], [-3.777, -5.036, 2.67], [-3.777, -2.518, 2.67], [-1.259, -2.518, 2.67], [-2.518, -2.518, 3.561], [-5.036, -7.553, 3.561], [-5.036, -2.518, 3.561], [-2.518, -7.553, 3.561], [-2.518, -5.036, 3.561], [-5.036, -5.036, 3.561], [-2.502, -3.778, 4.442], [-5.039, -1.254, 4.451], [-5.032, -3.777, 4.447], [-2.522, -1.254, 4.45], [-2.516, -6.299, 4.454], [-5.033, -6.299, 4.463], [-3.759, -3.776, 5.313], [-1.261, -1.258, 5.338], [-6.303, -6.293, 5.347], [-3.781, -1.247, 5.342], [-1.254, -3.78, 5.348], [-3.764, -6.296, 5.36], [-3.772, -2.521, 6.193], [-3.762, -5.016, 6.222], [-1.245, -2.494, 6.229], [-6.299, -5.061, 6.247], [-6.31, -7.529, 6.254], [-1.242, -0.03, 6.261], [-5.032, -5.074, 7.106], [-5.008, -2.589, 7.089], [-2.517, -2.474, 7.109], [-2.517, -4.982, 7.144], [-5.044, -7.549, 7.139], [-5.034, -0.034, 7.156], [-5.058, -3.813, 7.888], [-2.485, -3.713, 7.922], [-4.856, -6.299, 7.974], [-2.695, -1.232, 7.986], [-4.631, -1.343, 8.751], [-2.886, -6.37, 8.794], [-3.778, -3.929, 9.392], [-1.246, -3.427, 9.534], [-5.432, -5.994, 9.925], [-2.013, -0.926, 9.939], [-4.662, -0.132, 11.145], [-2.5, -5.113, 11.272], [-3.589, -2.514, 11.402], [-4.44, -7.001, 12.279], [-5.139, -4.476, 12.35], [-1.078, -1.993, 12.321], [-3.47, -1.213, 13.583], [-6.845, -6.287, 13.523], [-2.761, -3.79, 13.546], [-5.192, -3.075, 14.672], [-0.98, -0.551, 14.634], [-4.434, -5.612, 14.659], [-1.941, -4.942, 15.814], [-2.578, -2.388, 15.789], [-6.153, -7.456, 15.833], [-3.578, -6.739, 16.966], [-4.309, -4.172, 17.025], [-5.267, -1.674, 17.017]]}}, {"contact_face": "(100)", "contact_strains_percent": [-1.8, -1.8], "area_angstrom2": 57.1, "formula": "C181Ir54", "electron_barrier_eV": 4.32, "hole_barrier_eV": 0.98, "interface_energy_J_per_m2": 4.76, "k_mesh": [4, 4, 1], "largest_force_eV_per_angstrom": 0.315, "relaxation_settled": true, "thickest_mixed_layer_angstrom": 0.0, "contact_atoms": 54, "contact_atoms_over_3.6_angstrom_from_the_semiconductors": 38, "structure_from_the_learned_potential": {"lattice_angstrom": [[7.553, 0.0, 0.0], [0.0, 7.553, 0.0], [-3.09, -0.951, 32.163]], "species": ["Ir", "Ir", "Ir", "Ir", "Ir", "Ir", "Ir", "Ir", "Ir", "Ir", "Ir", "Ir", "Ir", "Ir", "Ir", "C", "C", "C", "C", "C", "C", "C", "C", "C", "C", "C", "C", "C", "C", "C", "C", "C", "C", "C", "C", "C", "C", "C", "C", "C", "C", "C", "C", "C", "C", "C", "C", "C", "C", "C", "C", "C", "C", "C", "C", "C", "C", "C", "C", "C", "C", "C", "C", "C", "C", "C", "C", "C", "C", "C", "C", "C", "C", "C", "C", "C", "C", "C", "C", "C", "C", "C", "C", "C", "C", "C", "C", "C", "C", "C", "C", "C", "C", "C", "C", "C", "C", "C", "C", "C", "C", "C", "C", "C", "C", "C", "C", "C", "C", "C", "C", "C", "C", "C", "C", "C", "C", "C", "C", "C", "C", "C", "C", "C", "C", "C", "C", "C", "C", "C", "C", "C", "C", "C", "C", "C", "C", "C", "C", "C", "C", "C", "C", "C", "C", "C", "C", "C", "C", "C", "C", "C", "C", "C", "C", "C", "C", "C", "C", "C", "C", "C", "C", "C", "C", "C", "C", "C", "C", "C", "C", "C", "C", "C", "C", "C", "C", "C", "C", "C", "C", "C", "C", "C", "C", "C", "C", "C", "C", "C", "C", "C", "C", "C", "C", "C", "Ir", "Ir", "Ir", "Ir", "Ir", "Ir", "Ir", "Ir", "Ir", "Ir", "Ir", "Ir", "Ir", "Ir", "Ir", "Ir", "Ir", "Ir", "Ir", "Ir", "Ir", "Ir", "Ir", "Ir", "Ir", "Ir", "Ir", "Ir", "Ir", "Ir", "Ir", "Ir", "Ir", "Ir", "Ir", "Ir", "Ir", "Ir", "Ir"], "cartesian_positions_angstrom": [[7.259, 1.258, -12.619], [7.24, 5.035, -12.592], [3.475, 1.259, -12.613], [1.588, 3.157, -12.604], [1.588, 6.911, -12.604], [3.521, 5.036, -12.531], [5.382, 6.92, -12.533], [5.381, 3.151, -12.535], [1.497, 1.256, -10.748], [3.532, 6.919, -10.711], [3.53, 3.152, -10.713], [5.495, 1.258, -10.686], [1.826, 5.037, -10.562], [7.18, 3.522, -10.457], [7.177, 6.538, -10.455], [1.099, 3.816, -8.975], [1.097, 6.248, -8.974], [1.296, 1.258, -8.887], [4.278, 3.745, -8.854], [4.28, 6.323, -8.853], [5.91, 3.764, -8.801], [5.911, 6.302, -8.801], [4.335, 1.255, -8.727], [5.846, 1.254, -8.682], [1.276, 7.53, -8.122], [1.278, 2.537, -8.12], [3.882, 5.034, -8.073], [1.166, 5.032, -8.062], [3.907, 7.543, -7.99], [3.903, 2.523, -7.997], [6.194, 5.034, -7.978], [6.22, 2.526, -7.946], [6.222, 7.538, -7.944], [2.53, 5.028, -7.215], [2.56, 7.54, -7.194], [2.562, 2.523, -7.192], [7.544, 7.544, -7.158], [7.542, 2.521, -7.159], [7.497, 5.04, -7.134], [5.023, 5.036, -7.024], [5.05, 7.535, -6.974], [5.046, 2.528, -6.978], [2.52, 3.774, -6.282], [2.536, 1.254, -6.282], [2.527, 6.285, -6.286], [0.009, 1.256, -6.265], [7.541, 3.778, -6.252], [7.544, 6.295, -6.242], [5.034, 6.279, -6.148], [5.031, 3.786, -6.157], [5.038, 1.256, -6.143], [1.266, 1.256, -5.378], [1.264, 6.293, -5.373], [1.255, 3.771, -5.374], [3.762, 3.784, -5.331], [3.765, 1.258, -5.32], [3.763, 6.28, -5.326], [6.305, 6.286, -5.307], [6.303, 3.778, -5.318], [6.314, 1.26, -5.319], [1.265, -0.002, -4.47], [1.263, 5.032, -4.474], [1.266, 2.514, -4.47], [3.759, 2.522, -4.446], [3.759, 7.547, -4.446], [3.759, 5.031, -4.439], [6.306, 2.519, -4.438], [6.307, 5.028, -4.431], [6.306, 7.554, -4.439], [0.0, 0.0, -3.561], [0.0, 2.518, -3.561], [0.0, 5.036, -3.561], [2.518, 0.0, -3.561], [2.518, 2.518, -3.561], [2.518, 5.036, -3.561], [5.036, 0.0, -3.561], [5.036, 2.518, -3.561], [5.036, 5.036, -3.561], [0.0, 1.259, -2.67], [0.0, 3.777, -2.67], [0.0, 6.294, -2.67], [2.518, 1.259, -2.67], [2.518, 3.777, -2.67], [2.518, 6.294, -2.67], [5.036, 1.259, -2.67], [5.036, 3.777, -2.67], [5.036, 6.294, -2.67], [1.259, 6.294, -1.78], [1.259, 1.259, -1.78], [1.259, 3.777, -1.78], [3.777, 6.294, -1.78], [3.777, 1.259, -1.78], [3.777, 3.777, -1.78], [6.294, 6.294, -1.78], [6.294, 1.259, -1.78], [6.294, 3.777, -1.78], [1.259, 7.553, -0.89], [1.259, 2.518, -0.89], [1.259, 5.036, -0.89], [3.777, 7.553, -0.89], [3.777, 2.518, -0.89], [3.777, 5.036, -0.89], [6.294, 7.553, -0.89], [6.294, 2.518, -0.89], [6.294, 5.036, -0.89], [2.518, 5.036, 0.0], [2.518, 0.0, 0.0], [2.518, 2.518, 0.0], [5.036, 5.036, 0.0], [5.036, 0.0, 0.0], [5.036, 2.518, 0.0], [7.553, 5.036, 0.0], [7.553, 0.0, 0.0], [7.553, 2.518, 0.0], [2.518, 6.294, 0.89], [2.518, 1.259, 0.89], [2.518, 3.777, 0.89], [5.036, 6.294, 0.89], [5.036, 1.259, 0.89], [5.036, 3.777, 0.89], [7.553, 6.294, 0.89], [7.553, 1.259, 0.89], [7.553, 3.777, 0.89], [3.777, 3.777, 1.78], [3.777, 6.294, 1.78], [3.777, 1.259, 1.78], [6.294, 3.777, 1.78], [6.294, 6.294, 1.78], [6.294, 1.259, 1.78], [1.259, 3.777, 1.78], [1.259, 6.294, 1.78], [1.259, 1.259, 1.78], [3.777, 5.036, 2.67], [3.777, 7.553, 2.67], [3.777, 2.518, 2.67], [6.294, 5.036, 2.67], [6.294, 7.553, 2.67], [6.294, 2.518, 2.67], [1.259, 5.036, 2.67], [1.259, 7.553, 2.67], [1.259, 2.518, 2.67], [5.036, 2.518, 3.561], [5.036, 5.036, 3.561], [5.036, 0.0, 3.561], [7.553, 2.518, 3.561], [7.553, 5.036, 3.561], [7.553, 0.0, 3.561], [2.518, 2.518, 3.561], [2.518, 5.036, 3.561], [2.518, 0.0, 3.561], [5.032, 6.302, 4.427], [5.033, 3.772, 4.437], [5.03, 1.255, 4.437], [7.562, 3.775, 4.442], [7.551, 1.255, 4.445], [0.003, 6.299, 4.441], [2.512, 3.78, 4.464], [2.514, 6.29, 4.462], [2.516, 1.259, 4.472], [6.289, 6.32, 5.281], [6.288, 1.266, 5.294], [6.299, 3.776, 5.293], [3.782, 3.775, 5.347], [3.784, 6.288, 5.344], [3.78, 1.256, 5.365], [1.25, 3.785, 5.377], [1.255, 6.292, 5.37], [1.249, 1.247, 5.379], [6.3, 5.059, 6.101], [6.292, 2.486, 6.16], [6.297, 0.046, 6.157], [3.819, 5.028, 6.243], [3.794, 2.53, 6.254], [3.79, 7.533, 6.258], [1.233, 2.527, 6.269], [1.244, 5.045, 6.292], [1.244, 7.523, 6.296], [5.133, 5.055, 7.066], [5.085, 0.019, 7.1], [7.45, 5.045, 7.112], [7.481, 7.558, 7.132], [5.094, 2.513, 7.119], [7.473, 2.512, 7.151], [2.516, 2.523, 7.161], [2.578, 5.042, 7.175], [2.544, 7.544, 7.227], [5.508, 3.794, 7.838], [5.44, 6.307, 7.889], [7.013, 3.79, 7.877], [7.082, 6.294, 7.921], [2.521, 3.781, 7.964], [5.074, 1.272, 7.992], [7.488, 1.256, 8.01], [2.512, 1.272, 8.045], [2.67, 6.263, 8.08], [2.219, 5.907, 9.409], [1.208, 1.348, 9.568], [3.787, 1.587, 9.579], [6.246, 0.902, 9.653], [4.344, 6.282, 9.66], [6.069, 4.001, 9.83], [2.303, 3.885, 9.841], [0.241, 6.222, 9.843], [2.31, 6.018, 11.656], [0.428, 4.082, 11.752], [4.156, 4.063, 11.753], [6.04, 5.925, 11.77], [4.213, 0.313, 11.815], [0.368, 0.339, 11.846], [6.074, 2.26, 11.849], [2.291, 2.172, 11.878], [2.287, 4.09, 13.762], [0.391, 2.212, 13.723], [2.295, 0.271, 13.729], [0.408, 5.946, 13.704], [6.054, 4.095, 13.736], [4.184, 2.203, 13.718], [6.058, 0.296, 13.704], [4.162, 5.95, 13.69], [0.391, 4.089, 15.711], [6.066, 2.193, 15.673], [0.4, 0.299, 15.62], [6.064, 5.983, 15.671], [4.185, 4.085, 15.719], [2.282, 2.194, 15.675], [4.175, 0.303, 15.649], [2.284, 5.968, 15.71], [6.053, 4.083, 17.64], [4.166, 2.18, 17.659], [6.082, 0.31, 17.596], [4.167, 5.99, 17.654], [2.293, 4.081, 17.684], [0.394, 2.211, 17.614], [2.268, 0.315, 17.625], [0.393, 5.961, 17.616]]}, "structure_relaxed_in_r2scan": {"lattice_angstrom": [[7.553, 0.0, 0.0], [0.0, 7.553, 0.0], [-3.109, -0.956, 32.174]], "species": ["Ir", "Ir", "Ir", "Ir", "Ir", "Ir", "Ir", "Ir", "Ir", "Ir", "Ir", "Ir", "Ir", "Ir", "Ir", "C", "C", "C", "C", "C", "C", "C", "C", "C", "C", "C", "C", "C", "C", "C", "C", "C", "C", "C", "C", "C", "C", "C", "C", "C", "C", "C", "C", "C", "C", "C", "C", "C", "C", "C", "C", "C", "C", "C", "C", "C", "C", "C", "C", "C", "C", "C", "C", "C", "C", "C", "C", "C", "C", "C", "C", "C", "C", "C", "C", "C", "C", "C", "C", "C", "C", "C", "C", "C", "C", "C", "C", "C", "C", "C", "C", "C", "C", "C", "C", "C", "C", "C", "C", "C", "C", "C", "C", "C", "C", "C", "C", "C", "C", "C", "C", "C", "C", "C", "C", "C", "C", "C", "C", "C", "C", "C", "C", "C", "C", "C", "C", "C", "C", "C", "C", "C", "C", "C", "C", "C", "C", "C", "C", "C", "C", "C", "C", "C", "C", "C", "C", "C", "C", "C", "C", "C", "C", "C", "C", "C", "C", "C", "C", "C", "C", "C", "C", "C", "C", "C", "C", "C", "C", "C", "C", "C", "C", "C", "C", "C", "C", "C", "C", "C", "C", "C", "C", "C", "C", "C", "C", "C", "C", "C", "C", "C", "C", "C", "C", "C", "Ir", "Ir", "Ir", "Ir", "Ir", "Ir", "Ir", "Ir", "Ir", "Ir", "Ir", "Ir", "Ir", "Ir", "Ir", "Ir", "Ir", "Ir", "Ir", "Ir", "Ir", "Ir", "Ir", "Ir", "Ir", "Ir", "Ir", "Ir", "Ir", "Ir", "Ir", "Ir", "Ir", "Ir", "Ir", "Ir", "Ir", "Ir", "Ir"], "cartesian_positions_angstrom": [[7.226, 1.27, -12.645], [7.234, 5.042, -12.594], [3.472, 1.265, -12.616], [1.565, 3.146, -12.602], [1.563, 6.931, -12.604], [3.491, 5.044, -12.539], [5.37, 6.93, -12.563], [5.365, 3.153, -12.567], [1.483, 1.26, -10.758], [3.48, 6.94, -10.705], [3.48, 3.14, -10.706], [5.452, 1.26, -10.695], [1.747, 5.04, -10.612], [7.164, 3.489, -10.457], [7.16, 6.582, -10.456], [1.098, 3.816, -8.977], [1.097, 6.26, -8.979], [1.293, 1.261, -8.901], [4.271, 3.759, -8.868], [4.272, 6.322, -8.868], [5.906, 3.77, -8.805], [5.907, 6.304, -8.806], [4.33, 1.264, -8.75], [5.834, 1.262, -8.698], [1.269, 7.538, -8.124], [1.27, 2.538, -8.122], [3.876, 5.041, -8.079], [1.157, 5.039, -8.074], [3.898, 7.545, -8.002], [3.903, 2.535, -8.0], [6.2, 5.038, -7.982], [6.214, 2.53, -7.951], [6.218, 7.546, -7.954], [2.527, 5.033, -7.233], [2.556, 7.55, -7.201], [2.559, 2.531, -7.203], [7.533, 7.55, -7.16], [7.53, 2.53, -7.16], [7.497, 5.034, -7.137], [5.022, 5.039, -7.029], [5.043, 7.543, -6.986], [5.042, 2.531, -6.979], [2.531, 3.786, -6.294], [2.535, 1.265, -6.288], [2.53, 6.287, -6.302], [0.002, 1.263, -6.266], [7.544, 3.781, -6.244], [7.544, 6.293, -6.252], [5.024, 6.29, -6.156], [5.026, 3.788, -6.156], [5.038, 1.258, -6.146], [1.267, 1.259, -5.384], [1.268, 6.297, -5.385], [1.269, 3.781, -5.377], [3.759, 3.782, -5.326], [3.765, 1.26, -5.323], [3.755, 6.29, -5.329], [6.301, 6.296, -5.32], [6.299, 3.777, -5.315], [6.307, 1.258, -5.313], [1.264, 0.0, -4.474], [1.264, 5.042, -4.474], [1.264, 2.518, -4.474], [3.761, 2.519, -4.442], [3.761, 7.552, -4.442], [3.76, 5.037, -4.444], [6.306, 2.519, -4.435], [6.306, 5.038, -4.439], [6.306, 7.551, -4.435], [0.0, 0.0, -3.561], [0.0, 2.518, -3.561], [0.0, 5.036, -3.561], [2.518, 0.0, -3.561], [2.518, 2.518, -3.561], [2.518, 5.036, -3.561], [5.036, 0.0, -3.561], [5.036, 2.518, -3.561], [5.036, 5.036, -3.561], [0.0, 1.259, -2.67], [0.0, 3.777, -2.67], [0.0, 6.294, -2.67], [2.518, 1.259, -2.67], [2.518, 3.777, -2.67], [2.518, 6.294, -2.67], [5.036, 1.259, -2.67], [5.036, 3.777, -2.67], [5.036, 6.294, -2.67], [1.259, 6.294, -1.78], [1.259, 1.259, -1.78], [1.259, 3.777, -1.78], [3.777, 6.294, -1.78], [3.777, 1.259, -1.78], [3.777, 3.777, -1.78], [6.294, 6.294, -1.78], [6.294, 1.259, -1.78], [6.294, 3.777, -1.78], [1.259, 7.553, -0.89], [1.259, 2.518, -0.89], [1.259, 5.036, -0.89], [3.777, 7.553, -0.89], [3.777, 2.518, -0.89], [3.777, 5.036, -0.89], [6.294, 7.553, -0.89], [6.294, 2.518, -0.89], [6.294, 5.036, -0.89], [2.518, 5.036, 0.0], [2.518, 0.0, 0.0], [2.518, 2.518, 0.0], [5.036, 5.036, 0.0], [5.036, 0.0, 0.0], [5.036, 2.518, 0.0], [7.553, 5.036, 0.0], [7.553, 0.0, 0.0], [7.553, 2.518, 0.0], [2.518, 6.294, 0.89], [2.518, 1.259, 0.89], [2.518, 3.777, 0.89], [5.036, 6.294, 0.89], [5.036, 1.259, 0.89], [5.036, 3.777, 0.89], [7.553, 6.294, 0.89], [7.553, 1.259, 0.89], [7.553, 3.777, 0.89], [3.777, 3.777, 1.78], [3.777, 6.294, 1.78], [3.777, 1.259, 1.78], [6.294, 3.777, 1.78], [6.294, 6.294, 1.78], [6.294, 1.259, 1.78], [1.259, 3.777, 1.78], [1.259, 6.294, 1.78], [1.259, 1.259, 1.78], [3.777, 5.036, 2.67], [3.777, 7.553, 2.67], [3.777, 2.518, 2.67], [6.294, 5.036, 2.67], [6.294, 7.553, 2.67], [6.294, 2.518, 2.67], [1.259, 5.036, 2.67], [1.259, 7.553, 2.67], [1.259, 2.518, 2.67], [5.036, 2.518, 3.561], [5.036, 5.036, 3.561], [5.036, 0.0, 3.561], [7.553, 2.518, 3.561], [7.553, 5.036, 3.561], [7.553, 0.0, 3.561], [2.518, 2.518, 3.561], [2.518, 5.036, 3.561], [2.518, 0.0, 3.561], [5.029, 6.301, 4.44], [5.034, 3.769, 4.44], [5.027, 1.26, 4.442], [7.557, 3.773, 4.441], [7.559, 1.258, 4.443], [0.011, 6.302, 4.443], [2.522, 3.776, 4.469], [2.516, 6.291, 4.471], [2.516, 1.26, 4.471], [6.298, 6.313, 5.286], [6.295, 1.258, 5.294], [6.298, 3.766, 5.294], [3.791, 3.767, 5.358], [3.782, 6.293, 5.358], [3.779, 1.257, 5.364], [1.248, 3.771, 5.369], [1.254, 6.291, 5.382], [1.25, 1.256, 5.377], [6.3, 5.051, 6.109], [6.289, 2.48, 6.171], [6.293, 0.038, 6.171], [3.818, 5.023, 6.241], [3.79, 2.517, 6.265], [3.786, 7.547, 6.26], [1.228, 2.526, 6.279], [1.23, 5.027, 6.285], [1.242, 7.537, 6.288], [5.127, 5.042, 7.068], [5.071, 0.017, 7.112], [7.447, 5.051, 7.126], [7.49, 7.563, 7.139], [5.09, 2.505, 7.14], [7.468, 2.509, 7.168], [2.513, 2.508, 7.167], [2.567, 5.014, 7.148], [2.54, 7.533, 7.203], [5.509, 3.794, 7.862], [5.416, 6.299, 7.904], [7.012, 3.794, 7.902], [7.082, 6.305, 7.941], [2.502, 3.764, 7.973], [5.053, 1.262, 8.01], [7.498, 1.259, 8.02], [2.517, 1.247, 8.044], [2.636, 6.247, 8.015], [2.151, 5.96, 9.314], [1.218, 1.307, 9.574], [3.777, 1.552, 9.611], [6.257, 0.844, 9.652], [4.225, 6.177, 9.671], [6.058, 4.105, 9.838], [2.294, 3.921, 9.84], [0.264, 6.158, 9.886], [2.257, 5.965, 11.813], [0.367, 4.098, 11.815], [4.139, 4.096, 11.824], [5.993, 5.949, 11.79], [4.159, 0.29, 11.839], [0.34, 0.321, 11.871], [6.012, 2.251, 11.822], [2.249, 2.204, 11.859], [2.251, 4.091, 13.769], [0.354, 2.214, 13.725], [2.251, 0.302, 13.726], [0.367, 5.957, 13.747], [6.012, 4.091, 13.745], [4.135, 2.197, 13.717], [6.013, 0.314, 13.725], [4.129, 5.966, 13.753], [0.35, 4.095, 15.718], [6.029, 2.193, 15.686], [0.361, 0.308, 15.639], [6.03, 5.988, 15.687], [4.145, 4.087, 15.733], [2.24, 2.198, 15.69], [4.127, 0.312, 15.668], [2.234, 5.974, 15.716], [6.017, 4.085, 17.662], [4.124, 2.189, 17.669], [6.036, 0.313, 17.618], [4.125, 5.983, 17.664], [2.254, 4.084, 17.714], [0.351, 2.212, 17.648], [2.231, 0.314, 17.629], [0.355, 5.961, 17.643]]}}, {"contact_face": "(100)", "contact_strains_percent": [3.5, 3.5], "area_angstrom2": 31.7, "formula": "C105Ir28", "electron_barrier_eV": 4.47, "hole_barrier_eV": 0.82, "interface_energy_J_per_m2": 4.83, "k_mesh": [6, 6, 1], "largest_force_eV_per_angstrom": 0.317, "relaxation_settled": true, "thickest_mixed_layer_angstrom": 0.0, "contact_atoms": 28, "contact_atoms_over_3.6_angstrom_from_the_semiconductors": 17, "structure_from_the_learned_potential": {"lattice_angstrom": [[2.518, 5.035, 0.0], [-5.035, 2.518, 0.0], [-1.471, 1.157, 32.561]], "species": ["Ir", "Ir", "Ir", "Ir", "Ir", "Ir", "Ir", "Ir", "C", "C", "C", "C", "C", "C", "C", "C", "C", "C", "C", "C", "C", "C", "C", "C", "C", "C", "C", "C", "C", "C", "C", "C", "C", "C", "C", "C", "C", "C", "C", "C", "C", "C", "C", "C", "C", "C", "C", "C", "C", "C", "C", "C", "C", "C", "C", "C", "C", "C", "C", "C", "C", "C", "C", "C", "C", "C", "C", "C", "C", "C", "C", "C", "C", "C", "C", "C", "C", "C", "C", "C", "C", "C", "C", "C", "C", "C", "C", "C", "C", "C", "C", "C", "C", "C", "C", "C", "C", "C", "C", "C", "C", "C", "C", "C", "C", "C", "C", "C", "C", "C", "C", "C", "C", "Ir", "Ir", "Ir", "Ir", "Ir", "Ir", "Ir", "Ir", "Ir", "Ir", "Ir", "Ir", "Ir", "Ir", "Ir", "Ir", "Ir", "Ir", "Ir", "Ir"], "cartesian_positions_angstrom": [[-1.704, 5.574, -11.692], [0.775, 4.413, -11.466], [-2.978, 2.981, -11.412], [-0.57, 1.713, -11.338], [-3.628, 4.996, -9.869], [-1.066, 3.815, -9.61], [-1.489, 6.508, -9.347], [1.207, 5.382, -8.822], [-1.242, 2.358, -8.019], [-1.303, 5.039, -7.953], [-3.765, 4.55, -7.905], [-3.737, 2.906, -7.878], [-0.055, 5.064, -7.156], [-0.0, 2.44, -7.139], [-4.998, 2.585, -7.124], [-2.534, 4.976, -7.103], [-2.477, 2.548, -7.105], [0.033, 3.767, -6.289], [-2.542, 6.306, -6.279], [-2.537, 1.268, -6.238], [-0.039, 1.252, -6.178], [-2.465, 3.768, -6.174], [1.262, 3.785, -5.369], [-1.27, 6.304, -5.355], [-1.228, 3.77, -5.334], [-1.281, 1.25, -5.329], [-3.772, 3.777, -5.317], [1.252, 5.032, -4.452], [1.264, 2.526, -4.453], [-3.785, 2.52, -4.445], [-1.252, 5.038, -4.458], [-1.256, 2.509, -4.444], [0.0, 5.036, -3.561], [-2.518, 2.518, -3.561], [-2.518, 5.036, -3.561], [0.0, 0.0, -3.561], [0.0, 2.518, -3.561], [0.0, 6.294, -2.67], [-2.518, 3.777, -2.67], [-2.518, 6.294, -2.67], [0.0, 1.259, -2.67], [0.0, 3.777, -2.67], [1.259, 3.777, -1.78], [-1.259, 1.259, -1.78], [-1.259, 3.777, -1.78], [-1.259, 6.294, -1.78], [-3.777, 3.777, -1.78], [1.259, 5.036, -0.89], [-1.259, 2.518, -0.89], [-1.259, 5.036, -0.89], [-3.777, 2.518, -0.89], [1.259, 2.518, -0.89], [-2.518, 5.036, 0.0], [0.0, 0.0, 0.0], [0.0, 2.518, 0.0], [0.0, 5.036, 0.0], [-2.518, 2.518, 0.0], [-2.518, 6.294, 0.89], [0.0, 1.259, 0.89], [0.0, 3.777, 0.89], [-2.518, 1.259, 0.89], [-2.518, 3.777, 0.89], [-1.259, 3.777, 1.78], [-1.259, 6.294, 1.78], [-3.777, 3.777, 1.78], [1.259, 3.777, 1.78], [-1.259, 1.259, 1.78], [-1.259, 5.036, 2.67], [-3.777, 2.518, 2.67], [1.259, 2.518, 2.67], [1.259, 5.036, 2.67], [-1.259, 2.518, 2.67], [0.0, 2.518, 3.561], [0.0, 5.036, 3.561], [-2.518, 2.518, 3.561], [-2.518, 5.036, 3.561], [0.0, 0.0, 3.561], [-2.518, 3.778, 4.448], [-0.009, 3.776, 4.451], [-0.008, 1.257, 4.456], [-2.515, 1.258, 4.45], [-2.517, 6.296, 4.451], [1.257, 3.77, 5.335], [-1.266, 3.774, 5.348], [-3.778, 3.778, 5.336], [-1.254, 6.296, 5.344], [-1.267, 1.261, 5.355], [1.257, 2.517, 6.226], [-3.777, 2.517, 6.234], [-1.271, 2.526, 6.242], [-1.263, 5.028, 6.24], [1.26, 5.03, 6.232], [-5.03, 2.513, 7.106], [0.001, 2.534, 7.104], [-2.528, 5.019, 7.124], [-0.003, 5.038, 7.142], [-2.528, 2.517, 7.149], [-0.001, 1.296, 7.956], [-2.521, 6.256, 7.981], [-0.014, 6.299, 8.046], [0.007, 3.783, 8.036], [-2.549, 3.762, 8.053], [-1.198, 1.256, 8.86], [1.306, 3.769, 8.918], [-1.329, 6.294, 8.94], [-3.853, 3.786, 8.95], [-1.268, 3.779, 8.946], [1.618, 5.043, 9.701], [-1.259, 2.487, 9.739], [-4.282, 2.52, 9.757], [-1.249, 5.044, 9.811], [-3.769, 5.046, 9.822], [-1.956, 2.156, 10.939], [0.187, 5.23, 11.273], [-0.003, 2.67, 11.417], [-2.452, 4.89, 11.498], [-3.763, 2.451, 11.755], [1.75, 4.213, 13.439], [-1.874, 3.007, 13.598], [0.59, 1.637, 13.658], [-0.709, 5.494, 13.667], [-2.596, 4.843, 15.446], [-0.037, 3.595, 15.43], [-3.87, 2.286, 15.469], [-1.303, 1.027, 15.418], [-1.95, 2.938, 17.285], [0.567, 1.711, 17.328], [-0.68, 5.428, 17.349], [1.833, 4.189, 17.347], [-1.322, 1.126, 19.212], [-3.789, 2.344, 19.186], [-0.096, 3.556, 19.231], [-2.552, 4.778, 19.211]]}, "structure_relaxed_in_r2scan": {"lattice_angstrom": [[2.518, 5.035, 0.0], [-5.035, 2.518, 0.0], [-1.815, 1.347, 32.29]], "species": ["Ir", "Ir", "Ir", "Ir", "Ir", "Ir", "Ir", "Ir", "C", "C", "C", "C", "C", "C", "C", "C", "C", "C", "C", "C", "C", "C", "C", "C", "C", "C", "C", "C", "C", "C", "C", "C", "C", "C", "C", "C", "C", "C", "C", "C", "C", "C", "C", "C", "C", "C", "C", "C", "C", "C", "C", "C", "C", "C", "C", "C", "C", "C", "C", "C", "C", "C", "C", "C", "C", "C", "C", "C", "C", "C", "C", "C", "C", "C", "C", "C", "C", "C", "C", "C", "C", "C", "C", "C", "C", "C", "C", "C", "C", "C", "C", "C", "C", "C", "C", "C", "C", "C", "C", "C", "C", "C", "C", "C", "C", "C", "C", "C", "C", "C", "C", "C", "C", "Ir", "Ir", "Ir", "Ir", "Ir", "Ir", "Ir", "Ir", "Ir", "Ir", "Ir", "Ir", "Ir", "Ir", "Ir", "Ir", "Ir", "Ir", "Ir", "Ir"], "cartesian_positions_angstrom": [[-1.376, 5.382, -11.696], [0.927, 4.21, -11.377], [-2.674, 2.665, -11.303], [-0.428, 1.455, -11.15], [-3.453, 4.741, -9.914], [-0.945, 3.736, -9.549], [-1.702, 6.676, -9.441], [1.199, 5.349, -8.771], [-1.237, 2.351, -8.012], [-1.3, 5.075, -8.014], [-3.747, 4.528, -7.92], [-3.743, 2.896, -7.854], [-0.073, 5.078, -7.154], [0.008, 2.433, -7.152], [-5.004, 2.579, -7.104], [-2.52, 4.978, -7.133], [-2.476, 2.537, -7.109], [0.019, 3.765, -6.3], [-2.54, 6.3, -6.282], [-2.543, 1.27, -6.234], [-0.04, 1.253, -6.176], [-2.453, 3.768, -6.186], [1.256, 3.78, -5.377], [-1.275, 6.298, -5.349], [-1.227, 3.772, -5.335], [-1.281, 1.26, -5.322], [-3.771, 3.774, -5.325], [1.25, 5.031, -4.456], [1.26, 2.518, -4.457], [-3.781, 2.52, -4.448], [-1.252, 5.036, -4.454], [-1.256, 2.517, -4.442], [0.0, 5.036, -3.561], [-2.518, 2.518, -3.561], [-2.518, 5.036, -3.561], [0.0, 0.0, -3.561], [0.0, 2.518, -3.561], [0.0, 6.294, -2.67], [-2.518, 3.777, -2.67], [-2.518, 6.294, -2.67], [0.0, 1.259, -2.67], [0.0, 3.777, -2.67], [1.259, 3.777, -1.78], [-1.259, 1.259, -1.78], [-1.259, 3.777, -1.78], [-1.259, 6.294, -1.78], [-3.777, 3.777, -1.78], [1.259, 5.036, -0.89], [-1.259, 2.518, -0.89], [-1.259, 5.036, -0.89], [-3.777, 2.518, -0.89], [1.259, 2.518, -0.89], [-2.518, 5.036, 0.0], [0.0, 0.0, 0.0], [0.0, 2.518, 0.0], [0.0, 5.036, 0.0], [-2.518, 2.518, 0.0], [-2.518, 6.294, 0.89], [0.0, 1.259, 0.89], [0.0, 3.777, 0.89], [-2.518, 1.259, 0.89], [-2.518, 3.777, 0.89], [-1.259, 3.777, 1.78], [-1.259, 6.294, 1.78], [-3.777, 3.777, 1.78], [1.259, 3.777, 1.78], [-1.259, 1.259, 1.78], [-1.259, 5.036, 2.67], [-3.777, 2.518, 2.67], [1.259, 2.518, 2.67], [1.259, 5.036, 2.67], [-1.259, 2.518, 2.67], [0.0, 2.518, 3.561], [0.0, 5.036, 3.561], [-2.518, 2.518, 3.561], [-2.518, 5.036, 3.561], [0.0, 0.0, 3.561], [-2.523, 3.777, 4.449], [0.003, 3.776, 4.45], [-0.006, 1.259, 4.452], [-2.518, 1.258, 4.452], [-2.513, 6.295, 4.452], [1.263, 3.78, 5.336], [-1.261, 3.773, 5.334], [-3.782, 3.773, 5.336], [-1.254, 6.296, 5.346], [-1.264, 1.258, 5.347], [1.263, 2.52, 6.214], [-3.773, 2.517, 6.238], [-1.262, 2.526, 6.233], [-1.26, 5.023, 6.228], [1.249, 5.036, 6.235], [-5.034, 2.514, 7.105], [0.012, 2.534, 7.101], [-2.524, 5.014, 7.113], [-0.011, 5.043, 7.144], [-2.52, 2.514, 7.148], [0.014, 1.295, 7.955], [-2.522, 6.249, 7.977], [-0.009, 6.301, 8.048], [0.008, 3.788, 8.027], [-2.542, 3.766, 8.044], [-1.196, 1.257, 8.846], [1.3, 3.769, 8.916], [-1.327, 6.283, 8.943], [-3.837, 3.783, 8.955], [-1.258, 3.779, 8.933], [1.61, 5.051, 9.688], [-1.263, 2.488, 9.704], [-4.285, 2.517, 9.77], [-1.226, 5.031, 9.806], [-3.764, 5.043, 9.828], [-1.952, 2.214, 10.899], [0.219, 5.255, 11.312], [-0.01, 2.627, 11.421], [-2.405, 4.874, 11.482], [-3.71, 2.42, 11.777], [1.662, 4.204, 13.28], [-1.962, 2.984, 13.836], [0.656, 1.585, 13.685], [-0.731, 5.491, 13.718], [-2.646, 4.933, 15.47], [0.08, 3.607, 15.338], [-3.998, 2.246, 15.492], [-1.272, 0.924, 15.377], [-1.942, 2.889, 17.101], [0.497, 1.798, 17.277], [-0.643, 5.369, 17.268], [1.697, 4.154, 17.428], [-1.428, 1.203, 19.146], [-3.777, 2.322, 18.954], [-0.235, 3.514, 19.233], [-2.588, 4.624, 19.093]]}}], "run_times": ["structure search with the learned potential PET-MAD, 4 runs (133 to 235 atoms): 898 to 1,439 s each on 16 vCPUs (AMD EPYC).", "r²SCAN relaxation in our DFT code, 3 runs (133 to 235 atoms): 284 to 318 s each on 16 vCPUs (AMD EPYC, Intel Xeon).", "r²SCAN single point in our DFT code (136 atoms): 434 s on 16 vCPUs (Intel Xeon).", "r²SCAN single point in our DFT code, 2 runs (133 to 235 atoms): 130 to 228 s each on 16 vCPUs (AMD EPYC)."]}